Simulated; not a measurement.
{"formula": "Cu2InAlTe4", "space_group": "I-42m", "property": "point defect", "of": {"defect": "Al vacancy"}, "method": {"name": "r²SCAN+rVV10 supercell at one k-point, searched from several starting structures in PBEsol, corrected for its size, and set against HSE06's band edges", "program": "VASP 6.6.1, with our DFT code for the band edges and the permittivity, and pydefect 0.10.1 for the correction"}, "notes": ["Charges from +1 to −3 were calculated, in a supercell of 48 atoms whose images lie 11.4 Å apart. There, at one mean-value k-point, away from Γ, VASP relaxed 24 defect structures with PBEsol, and then, with r²SCAN+rVV10, the best at each charge that the defect held. A relaxation stops, often at its first step in the second functional, once it is predicted to gain under 4 meV more in the first or 8 meV in the second, and that gain is counted. One that runs out of steps may have up to 50 meV left. The size correction (after Kumagai and Oba) uses a static permittivity of 11.5 to 12.0 by axis.", "The remaining notes are on the crystal's structure and ground state.", "r²SCAN+rVV10 puts Cu's and Ag's filled d levels too high, so such a compound's gap is typically 0.6 to 1.1 eV too narrow, and can close.", "With spin–orbit coupling a gap in r²SCAN+rVV10 is usually too narrow, so it needn't be nearer the real one than the gap without."], "caution": "Some of these results are doubtful; see the notes after them.", "values": {"host_band_gap_eV": 1.19, "stable_charges": [0, -1, -2, -3], "transition_levels": [{"charges": "0/-1", "above_valence_band_eV": 0.08, "below_conduction_band_eV": 1.11, "kind": "probably a shallow acceptor"}, {"charges": "-1/-2", "above_valence_band_eV": 0.4, "below_conduction_band_eV": 0.79}, {"charges": "-2/-3", "above_valence_band_eV": 0.74, "below_conduction_band_eV": 0.45}], "formation_energy_with_fermi_level_at_valence_band_top_eV": {"+1": 2.26, "0": 2.12, "-1": 2.19, "-2": 2.6, "-3": 3.33}, "formation_energy_with_fermi_level_in_mid_gap_eV": 1.4, "growth_for_these_energies": {"favours_the_defect": "most", "chemical_potentials_from_elements_at_0_K_eV": {"Al": -1.45}, "in_equilibrium_with": ["elemental Te", "solid CuAlTe₂ from the Materials Project", "solid CuTe from the Materials Project"]}, "opposite_growth": {"chemical_potentials_from_elements_at_0_K_eV": {"Al": -0.71}, "in_equilibrium_with": ["solid CuAlTe₂ from the Materials Project", "solid CuInTe₂ from the Materials Project", "solid Cu₁₀Al₃ (structure by analogy)", "solid InTe (structure by analogy)"], "adds_to_formation_energy_eV": 0.74}, "unpaired_electrons": {"0": 1, "-1": null, "-2": 1, "-3": 0}}, "structure": {"cell": {"a": 6.1, "c": 12.197}, "sites": [["Cu", "4d", 0, 0.5, 0.25], ["In", "2a", 0, 0, 0], ["Al", "2b", 0, 0, 0.5], ["Te", "8i", 0.2372, 0.2372, 0.3638]], "relaxed_in": "r²SCAN+rVV10", "starting_structure": "a calculated one from the Alexandria database"}, "ground_state": {"method": "r²SCAN+rVV10", "program": "our DFT code", "energy_above_hull_meV_per_atom": 3, "magnetic_order": "none"}, "notes_on_the_results": {"notes": ["Aligned by the mean electrostatic potential, HSE06's valence-band top lies 0.45 eV below r²SCAN+rVV10's, and its conduction-band bottom 0.09 eV above r²SCAN+rVV10's, whose gap is 0.65 eV with the supercell's settings. These values leave out spin–orbit coupling, which narrows the ground state's gap by 0.16 eV. Unless it is said below, a deep level stays put while those edges move, so its depth changes by that edge's shift.", "No positive state was found to be stable in the gap (though the crossing (+1/0) lies only 0.14 eV inside the valence band). At a charge of 0, −1 and −2 the hole has a wide orbital made of the band's own states, so that hole's energy is counted from the valence-band top, and moves with it from r²SCAN to HSE06.", "At a charge of −3, its 4 nearest Te (at first 2.64 Å away) move about 0.15 Å inwards. At a charge of −2, with one unpaired electron, its 4 nearest Te (at first 2.64 Å away) move about 0.15 Å inwards. At a charge of −1, its 4 nearest Te (at first 2.64 Å away) move about 0.15 Å inwards. At a charge of 0, with one unpaired electron and 53% of the atoms' spin on four Te and three Cu, its 4 nearest Te (at first 2.64 Å away) move about 0.15 Å inwards.", "At a charge of +1 it or the atoms near it can rearrange, but the best such structure that was found misses being stable by 0.14 eV where it comes nearest: one Te atom nearby moves 2.4 Å, into the empty site, and then has 3 Te at 2.91 to 3.04 Å and 1 In at 3.44 Å.", "These energies put the crystal 3 meV per atom above its competing phases of other formulas, which is within the functional's error, so it is taken as level with them, which narrows the chemical potentials' range or fixes them.", "The following capture's numbers are only for information, and aren't settled, since a carrier has a wide orbital, which so small a cell confines. At a charge of −3 the defect can capture a hole from the valence-band top, which frees 0.74 eV. The atoms then move, by 1.3 amu^½ Å in mass-weighted distance, and give 0.03 eV to phonons, so the emission peaks at 0.71 eV. They relax too little within the cell for the phonons' energy to be told from noise, but by a classical estimate the band is 0.09 eV wide at half its height at 300 K. As it came, that energy is 19 meV, for a Huang–Rhys factor of 1.5, which is only for information. The two states' parabolas cross 4.3 eV up, which is the classical barrier to capture without light. Any error in HSE06's gap passes into these energies.", "At a charge of −1 or above, the vacancy's holes can bond the anions around it in many ways. So further starting structures brought those anions together, or moved one towards the empty site. The most promising new structures, if any, were also relaxed in r²SCAN+rVV10, and count where it finds them clearly lower. A still lower one isn't ruled out. The spin isn't settled, since with two unpaired electrons the charge of −1 lies only about 0.06 eV higher than with none.", "With the Fermi level less than 0.08 eV below the conduction-band bottom its energy is below zero, so it would form until it had pushed the Fermi level back.", "The level (0/−1) is probably shallow, since nearly all of its depth is the correction for the cell's size. The size correction reaches 1.8 eV, so the energy at a charge of −3 is less sure. Each charge's spin was chosen at a k-point that splits degenerate levels, and in PBEsol unless another came close there, so a higher one may be the true one. Only the nearest neighbours are listed, so longer bonds may be left out."], "on_the_method": {"known_error": "This sort of defect wasn't checked systematically, but donors' levels deeper than 0.1 eV were 0.4 eV from measured ones on average, and anion vacancies' 0.6 eV; formation energies were 0.5 eV off for Schottky and Frenkel pairs, nearly all in halides, and a like calculation of neutral oxygen vacancies was 0.8 eV off."}}, "run_times": {"this_property": ["Our DFT code, r²SCAN single point, 2 runs (8 atoms): 9 s (75 k-points) and 13 s (200 k-points) on 4 vCPUs (AMD EPYC).", "Our DFT code, r²SCAN single point with band energies, 3 runs (8 atoms): from 9 s (5×5×5 k-mesh, bands at 7 k-points) to 28 s (5×5×5 k-mesh, bands at 70 k-points) on 4 vCPUs, summing to 46 s.", "Our DFT code, HSE06 single point with band energies (8 atoms, 75 k-points, bands at 2 k-points): 67 s on 16 vCPUs (AMD EPYC).", "Our DFT code, r²SCAN DFPT Γ-point phonons, permittivity and Born charges with their ground state (8 atoms, 200 k-points, further k-points of its own for the field's response): 75 s on 16 vCPUs (AMD EPYC).", "pydefect, finite-size charge corrections, 28 runs: 1 to 4 s each on 4 vCPUs, summing to 58 s.", "Its runs, timed or not, include those on the perfect crystal, and any on an element, but not those behind its hull of competing phases."]}}